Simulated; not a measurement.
{"film": "amorphous HfSiO₄", "guest": "Zr", "charge": "+4", "method": "Plane-wave PAW DFT in our DFT code, at Γ, in fixed periodic cells with one added atom of the guest. Many starts were proposed by a learned potential, and r²SCAN found every structure here, with a cutoff of 330 eV, coarse grids and a held total spin. Energies are single points at those structures, with a free spin and the program's search for lower electronic states, in r²SCAN, r²SCAN+rVV10 and PBEsol at 570 eV, and in HSE06 and DD-PBE0 at 510 eV. (The cutoffs are smooth, and the program's warnings quote their upper ends, 10% higher.) Another method may prefer another site, spin or path than r²SCAN's. DD-PBE0 is PBE0 with 1/ε∞ of exact exchange, here 0.33. A full shell with a wide gap was tested for a magnetic state only in r²SCAN. There is no spin–orbit coupling, and no thermal or zero-point term. A cell's highest filled and lowest empty Kohn–Sham levels are given where they lie at the guest, shifted for its images, which can put them outside the gap.", "cells": "The film is modelled by 6 periodic cells, with no surface, which were chosen from 8 for a low energy, a wide gap and few dangling bonds. First the learned potential PET-MAD-S 1.6 quenched them from the melt at a median rate of about 70 K/ps, with springs to keep hot anions from pairing. r²SCAN, in an earlier build of our DFT code, then aged each by keeping whichever of over 100 local disturbances lowered it, and r²SCAN+rVV10 relaxed it to zero stress. This record uses 3 of them.", "check_against_measurements": "This film and charge haven't been checked. In the method's main check, which it missed, singly charged ions' barriers in SiO₂ and As₂Se₃ were about a quarter too low. Six looser comparisons were from 56% too low to 31% too high, and four disputed or doubtful measurements were missed by factors of 2 to 9.", "known_errors": "Cells' barriers scatter by a median 21% of their mean. A missed chain leaves a barrier too high, and a missed site too low. Searched twice as hard from another seed, 11 barriers under 2.8 eV moved by a mean of 7% (37% at worst). Higher ones are usually too high: 11 moved by a mean of 12% (39% at worst), mostly downwards. The RPA, at r²SCAN's structures, differed from 113 full shells' barriers by a mean of 4%, and VASP's r²SCAN from 14 barriers by 1%. In cells four times as large, 9 barriers at charge +1 moved by a mean of 1.4%, and 3 other saddles weren't found again. Real films have rarer and deeper traps, and other defects, than a few small cells do.", "film_alone": {"atoms_in_a_cell": {"Hf": 18, "O": 72, "Si": 18}, "density_g_per_cm3": 5.52, "r²SCAN_permittivity_at_Γ_as_a_median_of_three_cells": {"static": 8.7, "optical": 3.03}, "gap_at_Γ_eV": {"r²SCAN": 4.81, "r²SCAN+rVV10": 4.77, "PBEsol": 4.25, "HSE06": 5.96, "DD-PBE0": 7.52}}, "definitions": "A cell's barrier is the highest top on the lowest chain of hops found that takes the guest from its lowest site to a site at least 10 Å away, and counts from the lowest site. The search, in r²SCAN, pulled the guest from the low sites in many directions, ran elastic bands between some of them, converged the saddles that mattered, and relaxed to both sides of each. The other methods were run only at the first site and r²SCAN's one or two highest tops, so they can miss their own highest. It's that atom's own barrier, with no field and no other defect. The charge is the whole cell's, and the barrier has no correction for its images. The film's strain energy is that of its atoms as they stand, with the guest taken away, over the untouched film. Its lasting change compares the last site with the first, each emptied and relaxed. Two of the film's atoms count as bonded up to 0.33 Å over their covalent radii's sum, unless both are Si, Ge, B or P and they share two or more N, O or C neighbours. A bond is listed as broken or made only if their distance also changes by over 0.5 Å, and a metal's contacts with metals, Si or Ge aren't listed.", "this_charge's_mean_energy_over_the_stablest_at_mid-gap_eV": {"r²SCAN": 0.0, "HSE06": 0.0}, "mean_barrier_eV": {"r²SCAN": 3.39, "r²SCAN+rVV10": 3.36, "PBEsol": 3.23, "HSE06": 3.47, "DD-PBE0": 3.59}, "methods_spread_percent_of_r²SCAN's": 11, "methods_agree_on_the_cells'_order": false, "rates": {"about": "log₁₀ of the rate a second of such a move, from each method's mean barrier, with an assumed prefactor of 10¹³ a second, no field, and the film and the charge unchanged. An error of 0.2 eV is 1.5 powers of ten at 400 °C.", "100 °C": {"r²SCAN": -32.8, "r²SCAN+rVV10": -32.4, "PBEsol": -30.6, "HSE06": -33.9, "DD-PBE0": -35.5, "r²SCAN's_slowest_and_fastest_cells": [-34.2, -31.1]}, "400 °C": {"r²SCAN": -12.4, "r²SCAN+rVV10": -12.2, "PBEsol": -11.2, "HSE06": -13.0, "DD-PBE0": -13.9, "r²SCAN's_slowest_and_fastest_cells": [-13.2, -11.5]}}, "by_cell": {"cell 1": {"search": "6 paths that a learned potential proposed, 633 pulls (67 of them drawing together atoms of the film that had lost a bond) and 12 bands met 367 sites and 68 converged saddles, in 32,159 force calls, of which the last 1,418 gained little or nothing.", "barrier_eV": {"r²SCAN": 3.49, "r²SCAN+rVV10": 3.46, "PBEsol": 3.19, "HSE06": 3.62, "DD-PBE0": 3.79}, "r²SCAN": {"lowest_site": {"film's_bonds_changed": {"broken": {"Hf–O": 16}, "made": {"Hf–O": 17}}, "neighbours_Å": "O 1.96, O 2.00, O 2.13, O 2.26, O 2.42, O 2.49", "guest's_Bader_charge_e": 2.71, "cell's_moment_μB": 0, "lowest_empty_level": {"over_the_film's_valence_edge_eV": 2.63, "share_on_the_guest": 0.67}, "film's_strain_energy_eV": 8.96, "atoms_within_3.6_Å_of_the_guest_xyz": "O -0.61 1.79 -0.51; O 1.63 0.58 -0.99; O 0.94 -0.68 1.79; O 1.40 -1.73 -0.41; O -0.82 1.03 2.03; O -1.20 -0.37 -2.15; Si 2.82 -0.62 -0.74; Si 0.35 0.30 2.98; O -0.64 -2.73 1.23; Si -0.84 3.34 -0.12; Hf 1.37 -2.94 1.36; O 3.50 -0.23 0.72; Si -2.38 0.76 -2.57"}, "highest_top": {"distance_from_the_lowest_site_Å": 10.1, "film's_bonds_changed_since_then": {"broken": {"Hf–O": 11, "Si–O": 3}, "made": {"Hf–O": 13, "Si–O": 2}}, "neighbours_Å": "O 1.95, O 2.07, O 2.31, O 2.36, O 2.36, O 2.55, O 2.58", "guest's_Bader_charge_e": 2.77, "cell's_moment_μB": 0, "lowest_empty_level": {"over_the_film's_valence_edge_eV": 2.03, "share_on_the_guest": 0.71}, "film's_strain_energy_eV": 11.95, "atoms_within_3.6_Å_of_the_guest_xyz": "O -1.69 -0.79 0.56; O 0.67 1.92 -0.37; O 0.65 0.71 2.10; O 0.33 -0.39 -2.30; O -1.62 0.83 -1.51; O 2.49 0.31 -0.45; O 0.75 -2.19 1.15; O -1.68 1.70 2.03; Si -0.23 2.09 2.54; Si -0.33 0.89 -3.22; Si -3.18 0.48 -1.12; Si -2.73 -1.42 1.69; Si 0.52 3.50 0.13; Si 2.07 0.24 2.92"}, "hops": [{"top_eV": 2.85, "neighbours_at_the_top_Å": "O 1.87, O 1.95, O 2.10, O 2.17, O 2.52", "next_site_eV": 0.09, "neighbours_there_Å": "O 1.92, O 1.97, O 2.02, O 2.25, O 2.29, O 2.42", "guest_moves_Å": 2.9, "film's_largest_move_Å": 1.6, "lesser_sites_passed": 2}, {"top_eV": 3.13, "neighbours_at_the_top_Å": "O 1.91, O 1.97, O 2.15, O 2.28, O 2.31, O 2.85, O 2.88", "next_site_eV": 1.19, "neighbours_there_Å": "O 2.08, O 2.10, O 2.13, O 2.14, O 2.19, O 2.26, O 2.57", "guest_moves_Å": 3.3, "film's_largest_move_Å": 2.1, "lesser_sites_passed": 4}, {"top_eV": 3.25, "neighbours_at_the_top_Å": "O 1.89, O 1.98, O 2.02, O 2.17, O 2.24, O 2.83, O 2.98", "next_site_eV": 1.03, "neighbours_there_Å": "O 1.92, O 2.01, O 2.11, O 2.19, O 2.23, O 2.31, O 2.42", "guest_moves_Å": 3.0, "film's_largest_move_Å": 1.6, "lesser_sites_passed": 4}, {"top_eV": 3.06, "top_is": "the highest point of a pull or a band, as no saddle converged", "neighbours_at_the_top_Å": "O 1.88, O 1.98, O 2.12, O 2.25, O 2.29, O 2.49, O 2.68", "next_site_eV": 1.14, "neighbours_there_Å": "O 1.92, O 2.01, O 2.12, O 2.20, O 2.22, O 2.30, O 2.43", "guest_moves_Å": 0.0, "film's_largest_move_Å": 0.6, "lesser_sites_passed": 4}, {"top_eV": 2.54, "neighbours_at_the_top_Å": "O 2.01, O 2.04, O 2.10, O 2.11, O 2.40, O 2.63, O 2.64, O 2.81", "next_site_eV": 1.02, "neighbours_there_Å": "O 2.05, O 2.14, O 2.21, O 2.21, O 2.22, O 2.28, O 2.30, O 2.83", "guest_moves_Å": 2.9, "film's_largest_move_Å": 1.7, "lesser_sites_passed": 1}, {"top_eV": 3.49, "neighbours_at_the_top_Å": "O 1.95, O 2.07, O 2.31, O 2.36, O 2.36, O 2.55, O 2.58", "next_site_eV": 2.32, "neighbours_there_Å": "O 2.01, O 2.13, O 2.17, O 2.22, O 2.36, O 2.36, O 2.63", "guest_moves_Å": 4.5, "film's_largest_move_Å": 2.1, "lesser_sites_passed": 7}], "film's_bonds_changed_at_the_end": {"broken": {"Hf–O": 12, "Si–O": 2}, "made": {"Hf–O": 12, "Si–O": 1}}, "lasting_change_in_the_film_eV": 1.65}}, "cell 2": {"search": "6 paths that a learned potential proposed, 371 pulls and 11 bands met 177 sites and 47 converged saddles, in 15,196 force calls, of which the last 5,038 gained little or nothing.", "barrier_eV": {"r²SCAN": 3.4, "r²SCAN+rVV10": 3.34, "PBEsol": 3.31, "HSE06": 3.53, "DD-PBE0": 3.62}, "r²SCAN": {"lowest_site": {"film's_bonds_changed": {"broken": {"Hf–O": 5}, "made": {"Hf–O": 3}}, "neighbours_Å": "O 1.97, O 1.98, O 2.26, O 2.27, O 2.28, O 2.30, O 2.51", "guest's_Bader_charge_e": 2.72, "cell's_moment_μB": 0, "lowest_empty_level": {"over_the_film's_valence_edge_eV": 2.91, "share_on_the_guest": 0.59}, "film's_strain_energy_eV": 8.91, "atoms_within_3.6_Å_of_the_guest_xyz": "O 1.81 -0.18 0.76; O -0.05 -1.90 -0.55; O -0.02 2.07 0.91; O -0.18 -0.91 2.08; O -2.07 0.86 0.45; O -0.97 0.85 -1.90; O 1.15 -0.23 -2.22; Si -1.52 1.87 1.63; Si -0.31 -0.20 -2.97; Hf 1.74 -1.77 2.12; Si -1.29 -0.50 3.22; O -1.46 1.10 3.05; Hf -2.84 1.55 -1.51; Si -0.07 -3.39 -1.16"}, "highest_top": {"distance_from_the_lowest_site_Å": 8.3, "film's_bonds_changed_since_then": {"broken": {"Hf–O": 6}, "made": {"Hf–O": 9}}, "neighbours_Å": "O 1.94, O 1.99, O 2.25, O 2.35, O 2.47, O 2.64, O 2.86", "guest's_Bader_charge_e": 2.74, "cell's_moment_μB": 0, "lowest_empty_level": {"over_the_film's_valence_edge_eV": 1.98, "share_on_the_guest": 0.72}, "film's_strain_energy_eV": 10.31, "atoms_within_3.6_Å_of_the_guest_xyz": "O 1.03 1.64 0.12; O -0.47 -0.67 -1.81; O -1.30 1.62 -0.86; O 0.32 0.20 2.32; O -0.62 -1.87 1.48; O 1.83 -1.60 -1.04; O -2.66 -0.96 -0.43; Si -0.50 -1.11 2.95; Si 1.95 0.59 2.69; Hf -2.58 -0.02 -2.24; O 2.91 -0.33 1.82; Hf 0.85 -1.67 -2.94; Si 1.78 2.87 0.96"}, "hops": [{"top_eV": 3.07, "neighbours_at_the_top_Å": "O 1.98, O 2.00, O 2.00, O 2.12, O 2.21", "next_site_eV": 1.84, "neighbours_there_Å": "O 2.02, O 2.17, O 2.18, O 2.19, O 2.32, O 2.34, O 2.81, O 2.84", "guest_moves_Å": 3.6, "film's_largest_move_Å": 2.1, "lesser_sites_passed": 7}, {"top_eV": 2.99, "neighbours_at_the_top_Å": "O 1.91, O 1.95, O 2.24, O 2.36, O 2.39, O 2.50, O 2.87", "next_site_eV": 0.05, "neighbours_there_Å": "O 1.99, O 2.05, O 2.11, O 2.40, O 2.41, O 2.44, O 2.62", "guest_moves_Å": 3.6, "film's_largest_move_Å": 0.9, "lesser_sites_passed": 2}, {"top_eV": 2.58, "neighbours_at_the_top_Å": "O 1.90, O 1.98, O 2.16, O 2.20", "next_site_eV": 1.76, "neighbours_there_Å": "O 2.00, O 2.02, O 2.12, O 2.34, O 2.36, O 2.48", "guest_moves_Å": 2.7, "film's_largest_move_Å": 1.5, "lesser_sites_passed": 2}, {"top_eV": 3.1, "neighbours_at_the_top_Å": "O 1.91, O 1.99, O 2.23, O 2.54, O 2.60, O 2.91", "next_site_eV": 1.8, "neighbours_there_Å": "O 1.94, O 2.05, O 2.08, O 2.31, O 2.42", "guest_moves_Å": 2.1, "film's_largest_move_Å": 0.9}, {"top_eV": 2.3, "neighbours_at_the_top_Å": "O 1.89, O 2.06, O 2.19, O 2.27, O 2.56", "next_site_eV": 0.57, "neighbours_there_Å": "O 1.97, O 2.12, O 2.15, O 2.24, O 2.28, O 2.39", "guest_moves_Å": 1.5, "film's_largest_move_Å": 1.3}, {"top_eV": 3.4, "neighbours_at_the_top_Å": "O 1.94, O 1.99, O 2.25, O 2.35, O 2.47, O 2.64, O 2.86", "next_site_eV": 2.87, "neighbours_there_Å": "O 2.10, O 2.15, O 2.17, O 2.17, O 2.18, O 2.19", "guest_moves_Å": 4.4, "film's_largest_move_Å": 1.5, "lesser_sites_passed": 3}], "film's_bonds_changed_at_the_end": {"broken": {"Hf–O": 8}, "made": {"Hf–O": 6}}, "lasting_change_in_the_film_eV": -1.67}}, "cell 3": {"search": "7 paths that a learned potential proposed, 275 pulls and 7 bands met 164 sites and 39 converged saddles, in 12,490 force calls, of which the last 4,834 gained little or nothing.", "barrier_eV": {"r²SCAN": 3.27, "r²SCAN+rVV10": 3.27, "PBEsol": 3.19, "HSE06": 3.27, "DD-PBE0": 3.35}, "r²SCAN": {"lowest_site": {"film's_bonds_changed": {"broken": {"Hf–O": 3}, "made": {"Hf–O": 3}}, "neighbours_Å": "O 1.92, O 2.11, O 2.15, O 2.15, O 2.18, O 2.61", "guest's_Bader_charge_e": 2.7, "cell's_moment_μB": 0, "lowest_empty_level": {"over_the_film's_valence_edge_eV": 2.75, "share_on_the_guest": 0.63}, "film's_strain_energy_eV": 7.87, "atoms_within_3.6_Å_of_the_guest_xyz": "O 0.72 -1.28 -1.24; O -1.77 -1.00 -0.55; O -0.37 1.29 -1.68; O 0.13 -1.45 1.59; O 0.77 1.97 0.55; O 2.45 0.15 0.87; Si 2.41 1.81 0.79; Hf -0.98 -2.37 -2.08; Si -3.32 -0.48 -0.28; O -3.19 0.91 0.53; Hf -0.13 3.30 -0.87; Si 1.16 -2.75 1.68; Hf 0.17 0.41 -3.42; O 2.13 0.47 -2.72; O -1.11 0.56 3.34"}, "highest_top": {"distance_from_the_lowest_site_Å": 2.3, "film's_bonds_changed_since_then": {"broken": {"Hf–O": 2}, "made": {"Hf–O": 2}}, "neighbours_Å": "O 1.94, O 2.16, O 2.23, O 2.29, O 2.30, O 2.47, O 2.60", "guest's_Bader_charge_e": 2.63, "cell's_moment_μB": 0, "lowest_empty_level": {"over_the_film's_valence_edge_eV": 2.0, "share_on_the_guest": 0.61}, "film's_strain_energy_eV": 8.75, "atoms_within_3.6_Å_of_the_guest_xyz": "O 1.16 1.09 -1.10; O -0.46 -1.99 0.69; O -0.16 -1.14 -1.92; O -0.23 2.15 0.73; O -1.45 -0.06 1.78; O 1.91 -1.53 -0.40; O -2.19 1.32 -0.42; Si -1.95 -1.53 1.21; Hf 1.82 -0.26 -2.47; O -2.95 -1.12 -0.02; Hf 1.75 2.63 0.46; O 2.51 1.25 1.62; Hf 0.71 -3.10 -0.69; Hf -2.18 1.88 1.75; Si -3.21 0.19 -0.99"}, "hops": [{"top_eV": 3.27, "neighbours_at_the_top_Å": "O 1.94, O 2.16, O 2.23, O 2.29, O 2.30, O 2.47, O 2.60", "next_site_eV": 2.28, "neighbours_there_Å": "O 1.94, O 2.06, O 2.14, O 2.14, O 2.29, O 2.32", "guest_moves_Å": 4.5, "film's_largest_move_Å": 1.5, "lesser_sites_passed": 5}, {"top_eV": 3.18, "neighbours_at_the_top_Å": "O 1.98, O 2.03, O 2.14, O 2.24, O 2.35, O 2.44, O 2.55", "next_site_eV": 0.97, "neighbours_there_Å": "O 1.92, O 1.99, O 2.05, O 2.07, O 2.19", "guest_moves_Å": 1.6, "film's_largest_move_Å": 1.9, "lesser_sites_passed": 3}, {"top_eV": 2.84, "neighbours_at_the_top_Å": "O 1.96, O 1.98, O 2.15, O 2.27, O 2.31, O 2.39, O 2.63", "next_site_eV": 1.36, "neighbours_there_Å": "O 2.00, O 2.08, O 2.09, O 2.10, O 2.18, O 2.24", "guest_moves_Å": 3.8, "film's_largest_move_Å": 1.7, "lesser_sites_passed": 5}, {"top_eV": 2.45, "neighbours_at_the_top_Å": "O 2.00, O 2.08, O 2.10, O 2.12, O 2.17, O 2.29", "next_site_eV": 1.02, "neighbours_there_Å": "O 1.93, O 2.04, O 2.12, O 2.15, O 2.29, O 2.38", "guest_moves_Å": 0.9, "film's_largest_move_Å": 2.7}, {"top_eV": 2.94, "top_is": "the highest point of a pull or a band, as no saddle converged", "neighbours_at_the_top_Å": "O 1.92, O 1.99, O 2.12, O 2.23, O 2.62, O 2.87, O 2.96", "next_site_eV": 1.36, "neighbours_there_Å": "O 1.94, O 1.99, O 2.17, O 2.20, O 2.21", "guest_moves_Å": 0.7, "film's_largest_move_Å": 1.0}, {"top_eV": 3.22, "neighbours_at_the_top_Å": "O 1.90, O 1.95, O 2.10, O 2.49, O 2.54, O 2.73, O 2.94", "next_site_eV": 2.7, "neighbours_there_Å": "O 1.92, O 1.99, O 2.02, O 2.35, O 2.48, O 2.53", "guest_moves_Å": 2.6, "film's_largest_move_Å": 1.1, "lesser_sites_passed": 1}], "film's_bonds_changed_at_the_end": {"broken": {"Hf–O": 17, "Si–O": 1}, "made": {"Hf–O": 13, "Si–O": 1}}, "lasting_change_in_the_film_eV": 1.93}}}, "doubts": ["Some of these results are doubtful; see the notes after them."], "notes_on_the_results": {"doubts": ["In cell 1 the guest leaves the film damaged, so a lower way probably exists, which may be a collective one.", "The search in cell 1 was still finding lower chains or sites near its end.", "In cell 3 the guest leaves the film damaged, so a lower way probably exists, which may be a collective one."]}, "run_times": ["further relaxations at one charge, in r²SCAN at the searches' cutoff, in our DFT code, 3 runs (109 atoms): 75 to 97 s each on one H100.", "a stretch of the search for hops, in r²SCAN at the searches' cutoff, in our DFT code, 6 runs (109 atoms): 419 to 3,279 s each on one H100.", "searches for saddles and their ends with a learned potential, and not DFT, 6 runs (109 atoms): 616 to 814 s each on one shared H100.", "saddles from proposed paths, in r²SCAN at the searches' cutoff, in our DFT code, 3 runs (109 atoms): 128 to 167 s each on one H100.", "bands that could complete a lower chain, in r²SCAN at the searches' cutoff, in our DFT code, 2 runs (109 atoms): 25 to 42 s each on one H100.", "single points in r²SCAN, with the search for lower states, in our DFT code, 12 runs (108 to 109 atoms): 115 to 717 s each on 8 vCPUs (AMD EPYC 9755).", "single points in r²SCAN, then r²SCAN+rVV10, then PBEsol, with the search for lower states, in our DFT code, 7 runs (109 atoms): 139 to 233 s each on 8 vCPUs (AMD EPYC 9755).", "single points in HSE06, then DD-PBE0, with the search for lower states, in our DFT code, 7 runs (109 atoms): 17 to 25 s each on one H100.", "relaxations of the film with the guest taken out, in r²SCAN at the searches' cutoff, in our DFT code, 3 runs (108 atoms): 442 to 1,008 s each on 4 vCPUs (AMD EPYC 9755)."]}